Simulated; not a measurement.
{"formula": "SrF2", "space_group": "Fm-3m", "property": "the optical frequencies, with the atoms that move in each", "method": {"name": "lattice dynamics at Γ, starting from the crystal as relaxed in PBE", "program": "our DFT code", "run_in": "PBE", "as_run": ["Our DFT code calculated the vibrations at Γ by perturbation theory in PBE, for the relaxed crystal."], "in_general": "The harmonic frequencies at the zone centre of the primitive cell are calculated in the ground state's own method and magnetic order, for a metal or an insulator. They leave out the longitudinal shift, anharmonicity and the rest of the zone, so they can't show that a crystal is stable. Against 15 or more crystals' measurements, r²SCAN's and HSE06's highest frequency was typically 2 or 3% off, more if soft. Our DFT code gives the force constants, or VASP the forces on displaced atoms, from which our own scripts take them. The scripts impose the crystal's symmetry and the acoustic sum rule, and find the modes."}, "notes": ["Our DFT code calculated the vibrations at Γ by perturbation theory in PBE, for the relaxed crystal."], "structure": {"cell": {"a": 5.857}, "sites": [["Sr", "4a", 0, 0, 0], ["F", "8c", 0.25, 0.25, 0.25]], "relaxed_in": "PBE", "starting_structure": "a measured one from the Crystallography Open Database"}, "values": {"lowest_optical_vibration_at_Γ_in_cm⁻¹": 195, "highest_vibration_at_Γ_without_the_longitudinal_shift_in_cm⁻¹": 270}, "notes_on_the_results": {"notes": ["Optical vibrations at Γ in cm⁻¹, each with the element that has the largest share of its kinetic energy: 195 (×3, 70% F), 270 (×3, 100% F). In a polar crystal these are the transverse frequencies.", "Each element's frequency in cm⁻¹, if one of its atoms moved in every primitive cell, all in step, with the other atoms held, as a root mean square over sites and directions: Sr 107 and F 223. The root mean square of all the frequencies at Γ, with the three acoustic ones as zero, is 193 cm⁻¹."]}, "run_times": {"this_calculation": ["Our DFT code, PBE DFPT Γ-point phonons with their ground state (3 atoms, 6×6×6 k-mesh): 5 s on 4 vCPUs (Intel Xeon)."]}}